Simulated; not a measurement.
{"formula": "La5Rh4", "space_group": "Pnma", "property": "orbital make-up of the electronic states", "method": {"name": "r²SCAN, with Löwdin's projections of the states", "program": "our DFT code", "known_error": "In our tests on 61 crystals, our DFT code and VASP agreed within 0.05 eV on a centre and 1 point on a share nine times in ten, but another choice of orbitals often changes a share by 10 to 60% of itself, and typically moves a centre by 0.1 eV, or by 0.3 for an early metal's d and 0.7 for a metal's p."}, "notes": ["Our DFT code projects the states on free atoms' orbitals, made orthogonal by Löwdin's method, and our own script averages over energy, so counts and shares are approximate.", "A shell's centre is the mean energy of the middle 80% of its filled states, over all its element's atoms, and its marks are the means around their 10% and 90% points. Its count includes its share of the bonds, so a formally empty shell has one too.", "Energies are from the Fermi level, and states are counted down to −12 eV, or −17 for La 5d. A shell may have gaps between its marks, so its centre is a mean and needn't be a level. Weight in a distant band can pull a mark far out, and the centre too.", "Densities of states are of both spins, and are converged to about 5%, except beside narrow peaks and in dips. Those at the Fermi level are averaged over about 0.1 eV, so beside a steep edge they take in its tail.", "The rest of the states lies in shells that aren't named, such as most elements' outer s, or in no orbital, as between the atoms. Most metals' empty p shells aren't projected on, so their neighbours' counts and shares take in part of that weight.", "The d shell of La is wide enough to take in part of the neighbours' states, so its weight in the filled states and at the Fermi level can be too high.", "The f shell of La is empty in the free atom, so its count is mixed in from other states, and its weight in the filled states and at the Fermi level depends much on the projection."], "structure": {"cell": {"a": 7.585, "b": 15.257, "c": 7.737}, "sites": [["La", "4c", 0.1841, 0.25, 0.0277], ["La", "8d", 0.0156, 0.5896, 0.6825], ["La", "8d", 0.1629, 0.623, 0.1658], ["Rh", "4c", 0.0306, 0.25, 0.6117], ["Rh", "4c", 0.2879, 0.25, 0.3587], ["Rh", "8d", 0.1869, 0.0365, 0.9667]], "relaxed_in": "r²SCAN", "starting_structure": "a calculated one from the Materials Project"}, "values": {"filled_shells": {"La 5d": {"electrons_per_atom": 2.1, "centre_eV": -2.21, "lower_mark_eV": -3.4, "upper_mark_eV": -0.4}, "La 4f": {"electrons_per_atom": 0.2, "centre_eV": -1.9, "lower_mark_eV": -3.0, "upper_mark_eV": -0.5}, "Rh 4d": {"electrons_per_atom": 8.4, "centre_eV": -2.35, "lower_mark_eV": -3.2, "upper_mark_eV": -1.4}}, "states_at_the_fermi_level_per_eV_per_atom": 0.58, "mean_states_per_eV_per_atom_in_ranges_from_the_fermi_level": {"−1.5 to 0 eV": 0.61, "−0.3 to 0 eV": 0.46, "0 to 0.3 eV": 0.63, "0 to 1.5 eV": 1.0}, "shares_at_the_fermi_level_percent": {"La 5d": 59, "Rh 4d": 16, "La 4f": 6, "the rest": 19}, "states_at_the_fermi_level_per_eV_per_atom_of_its_element": {"La 5d": 0.62, "La 4f": 0.062, "Rh 4d": 0.21}}, "ground_state": {"method": "r²SCAN", "program": "our DFT code", "energy_above_hull_meV_per_atom": 27, "magnetic_order": "none"}, "notes_on_the_results": {"notes": ["Within 1.5 eV of the Fermi level the density of states, per eV and atom and averaged over about 0.1 eV, is highest (1.47) at the lower end of that range. Within 1.5 eV of the Fermi level it is lowest (0.43) at −0.20 eV."]}, "run_times": {"this_property": ["Our DFT code, r²SCAN single point with density of states (36 atoms, 75 k-points, 405-point k-mesh for the density of states): 7.2 min on 16 vCPUs (AMD EPYC)."]}}